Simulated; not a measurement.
{"formula": "LiSrBS3", "space_group": "Pnma", "property": "effective masses", "method": {"name": "r²SCAN without spin–orbit coupling or phonons, as the bare bands' conductivity masses, averaged over each edge's carriers at 300 K", "program": "The DFT code and BoltzTraP2 26.3.1", "known_error": "In our tests against HSE06 with spin–orbit coupling, r²SCAN's mean masses were 8% off for the electrons of 12 semiconductors and 13% off for the holes of nine, which were mostly too light."}, "notes": ["A carrier's mass is the harmonic mean over directions.", "The distance to the next band is the least at one k-point, among the states within 0.1 eV of the edge.", "Coordinates of k are in the reciprocal axes of the conventional cell.", "The remaining notes are on the crystal's structure and ground state.", "The gap in r²SCAN is typically 20 to 30% too narrow, by our tests."], "structure": {"cell": {"a": 7.554, "b": 9.118, "c": 7.071}, "sites": [["Li", "4a", 0, 0, 0], ["Sr", "4c", 0.1422, 0.25, 0.4725], ["B", "4c", 0.2135, 0.25, 0.0385], ["S", "4c", 0.023, 0.25, 0.878], ["S", "8d", 0.1969, 0.5793, 0.6321]], "relaxed_in": "r²SCAN", "starting_structure": "a measured one from the Crystallography Open Database"}, "values": {"electron_mass_mₑ": 1.1, "electron_masses_by_direction_mₑ": {"along b": 0.71, "along c": 1.3, "along a": 2.1}, "electron_density_of_states_mass_mₑ": 1.2, "effective_density_of_conduction_states_at_300_K_per_cm3": 3.1e+19, "conduction_bottom_at": "Γ", "distance_to_the_next_conduction_band_eV": 0.25, "hole_mass_mₑ": 1.7, "hole_masses_by_direction_mₑ": {"along b": 0.68, "along a": 5.0, "along c": 6.6}, "hole_density_of_states_mass_mₑ": 3.7, "effective_density_of_valence_states_at_300_K_per_cm3": 1.8e+20, "valence_top_at": "near k = (0.25, 0, 0)", "distance_to_the_next_valence_band_eV": 0.0}, "ground_state": {"method": "r²SCAN", "program": "dft", "energy_above_hull_meV_per_atom": 0, "magnetic_order": "none"}, "run_times": {"this_property": ["r²SCAN single point with band energies, 5 runs (24 atoms, 24 k-points): from 8 s (bands at 30 k-points) to 32 s (bands at 320 k-points) on 16 vCPUs (AMD EPYC), summing to 1.9 min.", "r²SCAN single point with band energies (24 atoms, 24 k-points, bands at 1 k-point): 26 s on 4 vCPUs (Intel Xeon).", "BoltzTraP2, band interpolation and Boltzmann transport (24 atoms, 6 bands, 427 irreducible k-points): 3 s on 4 vCPUs (Intel Xeon).", "Together these used 32 vCPU-minutes."]}}